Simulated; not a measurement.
{"material": "amorphous SiO₂/largely crystalline HfO₂ with an oxide layer of 75% La and 25% Tl", "family": "dipole layers between amorphous silica and largely crystalline hafnia", "design": {"dopant": "Tl", "codopant": "La", "share": 75}, "added_cations_1e14_per_cm2": {"La": 5.44, "Tl": 1.81}, "method": "Learned potentials made this structure. NEP89 quenched the two films, and PET-MAD relaxed them, and then, with every mass set to 25 u, melted the middle of the stack at 5000 K, held it at 3200 K for 4.5 ps, cooled it to 1400 K in 9 ps and then to 100 K, and relaxed it. r²SCAN at 500 eV (PAW, Γ point, dipole correction) then relaxed it for up to 12 steps, towards 0.12 eV/Å. Atoms tagged 0 stayed where the potentials put them, and those tagged 2 moved as one body. The undoped stacks' and crystalline oxides' values were calculated beforehand in the DFT code, with the same PAW files. A threshold shift is the vacuum step of a blank, which is the same stack with a layer of HfO₂, less this stack's.", "check_against_measurements": "This method missed its check: for six elements, differences between mean shifts were 0.32 V off, where 0.25 was allowed and predicting no change gives 0.44. That supports a large change's direction, and not its size. The other quantities are unchecked. No measured shift was compared for Tl.", "limits": "There is no silicon channel, gate metal or fixed charge, and the layer was put at the interface by hand. The potentials have no explicit long-range electrostatics. PET-MAD's energies favour large dipoles more than r²SCAN's do, so it probably exaggerates differences between layers. The slab's free faces can set its gap. The melt's height is fixed by an assumed volume for each oxide, which the added thickness mostly repeats.", "note": "This is one small glass. Its step scatters from glass to glass by 0.6 to 1.2 V, depending on the layer, so only the mean of many is a prediction. A state's shares are as the DFT code divides it among the atoms, and another division would give other shares.", "zero_of_the_shifts": "The blank only adds HfO₂ to HfO₂, which should shift nothing, yet its vacuum step lies 0.26 ± 0.05 V from that of the stack with no layer, for an unknown cause. So the zero of these shifts is unsure by about that much, and those from the blank were mostly more negative than the measured ones.", "threshold_shift_of_all_cells_V": {"mean": -0.825, "standard_error": 0.069, "cells": 127, "mean_from_the_stack_with_no_layer": -0.556}, "r2SCAN": {"vacuum_step_hafnia_less_silica_eV": -0.677, "slab_gap_eV": 4.177, "highest_filled_state_shares": {"Si": 0.0, "O": 0.89, "Hf": 0.02, "Tl": 0.05, "La": 0.04}, "lowest_empty_state_shares": {"Si": 0.03, "O": 0.41, "Hf": 0.02, "Tl": 0.42, "La": 0.12}, "threshold_shift_V": -1.415, "largest_force_left_eV_per_angstrom": 1.017, "dopants": {"La": {"effective_coordination_number": 5.03, "oxygen_bond_angstrom": 2.399, "share_of_its_oxygens_on_Si": 0.35, "share_of_its_oxygens_on_Hf": 0.61}, "Tl": {"effective_coordination_number": 6.4, "oxygen_bond_angstrom": 2.944, "share_of_its_oxygens_on_Si": 0.8, "share_of_its_oxygens_on_Hf": 0.13}}, "Si_O_Si_bridges": 44, "oxygens_on_one_Si": 8, "O_O_bonds": 0}, "structure_from_the_learned_potentials": {"cell_angstrom": [10.5, 10.5, 29.0], "elements": "Si O Si Si Si O O O O Si O O Si O O O O O Si O O Si O O Si Si O Si O Si O O O O Si O O Si O Si O O O Si Si O Si Si Si O Si O O O Si O O O O O O O O Si O O O O O Si O O O Hf Hf Hf Hf Hf Hf O Hf O Hf O O O O O Hf Hf O O O O Hf O O O Hf O O O O O Hf O O O O Hf Hf Hf Hf O O O O O O O O Hf O Hf O O O Hf O O O O Hf O O O O Hf O Hf O O Hf O O Tl O La O O O La La O La O La Tl O La O O", "tags": "111101100011101111100011001001100010010001111001001111000110010000110111121221211111212122211222211112121211212212112211112112211122112222221222111111111111111111", "positions_angstrom": [[10.486, 9.983, 13.335], [10.121, 10.385, 11.758], [5.042, 8.482, 10.617], [2.128, 7.054, 9.256], [8.864, 7.868, 6.164], [7.641, 0.297, 11.851], [1.23, 5.691, 9.473], [5.533, 2.681, 6.501], [7.373, 4.471, 5.861], [2.384, 2.802, 8.716], [5.584, 1.181, 13.277], [9.431, 4.291, 10.148], [4.994, 5.574, 11.504], [10.433, 10.126, 8.392], [1.957, 7.828, 10.669], [8.808, 0.991, 9.681], [8.552, 8.832, 10.135], [3.22, 1.633, 9.491], [7.745, 7.745, 9.204], [9.747, 3.645, 5.212], [7.304, 3.575, 8.305], [9.928, 2.061, 5.592], [6.358, 5.521, 12.309], [1.289, 8.987, 13.021], [4.35, 5.27, 8.621], [6.373, 3.944, 7.011], [2.051, 6.533, 12.996], [0.784, 9.171, 7.38], [3.167, 4.187, 8.502], [2.233, 4.939, 12.82], [10.198, 7.1, 11.938], [6.188, 0.344, 5.482], [8.029, 0.079, 7.328], [1.421, 7.861, 8.065], [0.583, 4.432, 10.241], [2.064, 2.247, 7.253], [4.922, 0.519, 7.835], [6.047, 0.396, 11.944], [10.311, 8.581, 6.243], [8.949, 4.845, 5.994], [3.718, 6.763, 8.7], [0.638, 0.723, 14.19], [6.975, 8.739, 18.308], [8.464, 4.686, 8.852], [4.436, 0.558, 9.384], [1.906, 10.106, 6.696], [2.13, 1.106, 6.12], [8.801, 10.322, 10.84], [5.07, 1.144, 6.335], [5.334, 5.141, 7.352], [5.198, 0.794, 14.902], [4.486, 7.133, 11.308], [4.043, 9.521, 9.815], [7.925, 6.116, 9.492], [7.746, 10.481, 5.722], [3.649, 1.097, 5.536], [9.071, 6.394, 5.488], [5.162, 4.972, 9.989], [5.497, 1.048, 10.532], [9.815, 1.931, 7.221], [0.899, 1.515, 5.121], [3.673, 0.227, 14.742], [9.45, 4.824, 7.551], [9.256, 0.728, 8.16], [8.181, 7.773, 7.648], [7.981, 8.925, 5.282], [3.724, 4.747, 12.165], [5.526, 9.343, 11.917], [8.751, 1.072, 5.005], [1.193, 7.628, 12.127], [6.199, 8.086, 9.536], [1.071, 3.049, 9.587], [3.787, 8.759, 18.254], [7.076, 9.118, 23.566], [5.345, 7.566, 18.814], [8.826, 6.534, 22.467], [5.324, 1.282, 22.465], [3.589, 4.87, 19.869], [5.324, 6.532, 22.468], [6.975, 6.175, 18.434], [7.11, 4.788, 19.89], [9.295, 9.334, 14.147], [8.852, 2.238, 18.474], [9.033, 4.557, 14.396], [1.823, 10.413, 23.936], [7.066, 3.495, 18.123], [0.079, 5.126, 21.988], [1.91, 6.25, 20.302], [0.076, 9.121, 23.567], [1.824, 6.532, 22.472], [0.072, 10.375, 21.983], [8.81, 1.008, 20.246], [5.368, 3.672, 20.051], [3.573, 10.37, 21.981], [0.076, 3.869, 23.569], [7.076, 2.395, 22.177], [1.823, 2.719, 23.992], [5.271, 6.236, 20.366], [8.809, 7.535, 18.55], [1.913, 2.281, 16.504], [8.823, 6.225, 20.29], [8.826, 7.97, 23.994], [1.815, 3.772, 19.988], [5.324, 10.411, 23.938], [7.086, 10.096, 19.893], [0.076, 7.651, 22.177], [8.844, 3.718, 19.994], [5.289, 1.016, 20.264], [8.823, 10.412, 23.942], [3.544, 10.13, 19.846], [8.826, 1.283, 22.466], [3.576, 9.118, 23.565], [10.464, 10.112, 19.803], [1.825, 7.972, 23.995], [8.773, 8.938, 20.179], [7.053, 0.936, 18.341], [7.077, 10.368, 21.981], [3.574, 7.645, 22.18], [8.414, 7.297, 16.541], [9.957, 9.145, 17.996], [3.54, 0.94, 18.282], [5.382, 2.208, 18.583], [0.075, 2.403, 22.174], [1.816, 2.32, 18.575], [3.691, 3.493, 18.215], [7.076, 7.645, 22.178], [8.822, 5.161, 23.938], [1.983, 7.439, 18.375], [1.72, 9.014, 19.666], [1.876, 8.046, 16.526], [5.325, 2.719, 23.991], [3.571, 5.118, 21.985], [0.067, 4.94, 19.799], [0.014, 3.61, 18.087], [7.073, 5.119, 21.983], [3.574, 2.396, 22.178], [5.323, 5.16, 23.941], [3.574, 3.867, 23.568], [8.827, 2.72, 23.994], [1.822, 1.284, 22.463], [1.897, 1.004, 20.322], [5.325, 7.97, 23.992], [7.075, 3.867, 23.566], [1.825, 5.162, 23.948], [8.915, 1.784, 16.468], [2.645, 1.181, 12.591], [5.412, 5.515, 15.624], [8.67, 5.575, 12.509], [5.193, 2.114, 15.886], [2.092, 4.103, 14.166], [0.982, 4.431, 11.815], [2.116, 10.238, 16.3], [8.277, 9.784, 16.173], [3.654, 6.189, 18.288], [0.011, 2.857, 15.305], [0.186, 1.069, 18.415], [7.515, 5.225, 16.223], [4.618, 7.785, 14.63], [6.164, 10.107, 15.369], [3.78, 4.011, 15.912], [0.122, 6.432, 18.405], [5.32, 8.97, 20.256]]}, "structure_after_r2SCAN": {"cell_angstrom": [10.5, 10.5, 29.0], "elements": "Si O Si Si Si O O O O Si O O Si O O O O O Si O O Si O O Si Si O Si O Si O O O O Si O O Si O Si O O O Si Si O Si Si Si O Si O O O Si O O O O O O O O Si O O O O O Si O O O Hf Hf Hf Hf Hf Hf O Hf O Hf O O O O O Hf Hf O O O O Hf O O O Hf O O O O O Hf O O O O Hf Hf Hf Hf O O O O O O O O Hf O Hf O O O Hf O O O O Hf O O O O Hf O Hf O O Hf O O Tl O La O O O La La O La O La Tl O La O O", "tags": "111101100011101111100011001001100010010001111001001111000110010000110111121221211111212122211222211112121211212212112211112112211122112222221222111111111111111111", "positions_angstrom": [[10.282, 9.57, 13.13], [10.091, 10.19, 11.62], [5.015, 8.426, 10.549], [2.119, 6.999, 9.213], [8.864, 7.868, 6.164], [7.651, 0.304, 11.851], [1.193, 5.667, 9.396], [5.533, 2.681, 6.501], [7.373, 4.471, 5.861], [2.384, 2.802, 8.716], [5.494, 1.076, 13.192], [9.417, 4.267, 10.116], [5.073, 5.548, 11.496], [10.433, 10.126, 8.392], [2.021, 7.755, 10.64], [8.776, 0.985, 9.668], [8.428, 8.799, 10.115], [3.209, 1.621, 9.497], [7.675, 7.688, 9.17], [9.747, 3.645, 5.212], [7.304, 3.575, 8.305], [9.928, 2.061, 5.592], [6.408, 5.617, 12.356], [1.218, 8.749, 12.971], [4.35, 5.27, 8.621], [6.373, 3.944, 7.011], [2.124, 6.36, 12.944], [0.784, 9.171, 7.38], [3.167, 4.187, 8.502], [2.309, 4.766, 12.7], [10.3, 6.814, 11.769], [6.188, 0.344, 5.482], [8.029, 0.079, 7.328], [1.421, 7.861, 8.065], [0.534, 4.407, 10.182], [2.064, 2.247, 7.253], [4.922, 0.519, 7.835], [6.047, 0.338, 11.866], [10.311, 8.581, 6.243], [8.949, 4.845, 5.994], [3.718, 6.763, 8.7], [0.196, 0.217, 14.186], [6.882, 8.04, 17.661], [8.459, 4.677, 8.867], [4.417, 0.54, 9.368], [1.906, 10.106, 6.696], [2.13, 1.106, 6.12], [8.73, 10.276, 10.768], [5.07, 1.144, 6.335], [5.334, 5.141, 7.352], [5.057, 0.401, 14.681], [4.491, 7.09, 11.289], [4.004, 9.511, 9.808], [7.861, 6.091, 9.44], [7.746, 10.481, 5.722], [3.649, 1.097, 5.536], [9.071, 6.394, 5.488], [5.198, 4.968, 9.97], [5.512, 1.022, 10.477], [9.815, 1.931, 7.221], [0.899, 1.515, 5.121], [3.532, -0.098, 14.392], [9.45, 4.824, 7.551], [9.256, 0.728, 8.16], [8.181, 7.773, 7.648], [7.981, 8.925, 5.282], [3.847, 4.645, 12.157], [5.594, 9.277, 11.812], [8.751, 1.072, 5.005], [1.253, 7.398, 12.037], [6.119, 8.041, 9.419], [1.017, 3.026, 9.487], [3.703, 7.952, 17.737], [6.986, 8.383, 23.01], [5.3, 6.83, 18.235], [8.736, 5.799, 21.912], [5.234, 0.547, 21.909], [3.48, 4.136, 19.372], [5.234, 5.797, 21.913], [6.929, 5.467, 17.862], [7.027, 4.105, 19.377], [9.076, 8.628, 13.657], [8.774, 1.604, 18.035], [9.058, 4.284, 14.253], [1.733, 9.678, 23.38], [6.985, 2.782, 17.727], [-0.011, 4.39, 21.432], [1.799, 5.554, 19.744], [-0.015, 8.386, 23.011], [1.734, 5.797, 21.916], [-0.019, 9.64, 21.427], [8.74, 0.278, 19.722], [5.289, 2.971, 19.562], [3.483, 9.635, 21.425], [-0.015, 3.134, 23.013], [6.986, 1.66, 21.621], [1.732, 1.984, 23.437], [5.182, 5.52, 19.784], [8.717, 6.81, 17.802], [1.837, 1.767, 16.077], [8.744, 5.543, 19.696], [8.736, 7.235, 23.438], [1.684, 3.065, 19.517], [5.234, 9.676, 23.382], [7.007, 9.346, 19.336], [-0.014, 6.916, 21.621], [8.767, 3.024, 19.544], [5.184, 0.255, 19.682], [8.733, 9.676, 23.386], [3.451, 9.376, 19.289], [8.736, 0.548, 21.911], [3.485, 8.384, 23.01], [10.344, 9.388, 19.229], [1.734, 7.237, 23.44], [8.687, 8.189, 19.534], [7.031, 0.216, 17.813], [6.987, 9.634, 21.426], [3.484, 6.91, 21.624], [8.28, 6.527, 15.762], [9.78, 8.491, 17.328], [3.357, 0.155, 17.73], [5.304, 1.512, 18.051], [-0.016, 1.668, 21.618], [1.717, 1.616, 18.123], [3.567, 2.699, 17.871], [6.986, 6.91, 21.622], [8.732, 4.426, 23.383], [1.893, 6.716, 17.789], [1.59, 8.314, 19.028], [1.736, 7.424, 15.994], [5.235, 1.984, 23.435], [3.481, 4.383, 21.43], [-0.031, 4.289, 19.272], [-0.093, 2.944, 17.618], [6.982, 4.384, 21.427], [3.484, 1.661, 21.622], [5.233, 4.425, 23.385], [3.483, 3.132, 23.013], [8.736, 1.985, 23.439], [1.732, 0.549, 21.907], [1.781, 0.26, 19.784], [5.235, 7.235, 23.436], [6.985, 3.132, 23.011], [1.734, 4.427, 23.392], [8.673, 1.417, 15.991], [2.434, 0.889, 12.374], [5.245, 5.011, 15.31], [8.557, 6.276, 13.311], [5.134, 1.58, 15.838], [2.04, 3.853, 13.984], [1.148, 4.29, 11.664], [1.958, 9.654, 15.863], [8.14, 9.485, 15.768], [3.484, 5.355, 17.683], [-0.078, 2.519, 14.997], [0.076, 0.354, 17.812], [7.252, 4.277, 15.769], [4.438, 7.314, 14.453], [6.022, 9.666, 14.992], [3.606, 3.56, 15.685], [0.03, 5.734, 17.78], [5.275, 8.218, 19.672]]}, "run_times": ["melt and quench of 2 cells with the learned potential PET-MAD, 64 runs (162 atoms): 4,202 to 8,250 s each on 4 vCPUs (AMD EPYC).", "r²SCAN relaxation, 127 runs (162 atoms): 141 to 1,299 s each on 16 vCPUs (AMD EPYC, Intel Xeon).", "HSE06 single point, 4 runs (162 atoms): 503 to 770 s each on 16 vCPUs (AMD EPYC, Intel Xeon)."]}